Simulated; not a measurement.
{"formula": "Tl4Y3BiTe8", "space_group": "R-3m", "property": "relaxed structure and formation energy", "method": {"name": "r²SCAN+rVV10", "program": "dft"}, "notes": ["A learned potential took the relaxation's first steps, and DFT finished it. No distortion of lower symmetry was looked for, except any that an order of spins or orbitals brings, so the crystal may be unstable against one.", "The values with spin–orbit coupling rest on a further run, with no atom moved. All the others leave it out. In our tests on four compounds of Pb, formation energies lay 0.12 eV per atom below measured enthalpies on average without the coupling, and 0.03 below with it. The states at the Fermi level that it has with the coupling are averaged over about 0.1 eV.", "The hull is built from a list of measured and predicted phases of these elements, in the same method. Most of those were relaxed by a learned potential and then loosely by DFT, which in a few left the potential's cell as it was.", "In our tests the cohesive energies of 22 transition metals missed by 0.4 eV per atom on average, and a compound carries its elements' errors in proportion.", "Without spin–orbit coupling, which lowers free atoms of Tl, Pb, Bi and Po, the cohesive energy is too high.", "A label such as Tl1 counts that element's sites, in the structure's order.", "Our list of phases has no other structure of this formula, so none was compared.", "Without spin–orbit coupling, the gap in r²SCAN+rVV10 of a compound of Pb, Bi or Po can be far wider than the real one, as it is in PbTe and Bi₂Te₃.", "With spin–orbit coupling a gap in r²SCAN+rVV10 is usually too narrow, so it needn't be nearer the real one than the gap without."], "caution": "Some of these results are doubtful; see the notes after them.", "structure": {"cell": {"a": 8.891, "c": 24.111}, "sites": [["Tl", "3a", 0, 0, 0], ["Tl", "9e", 0.5, 0, 0], ["Y", "9d", 0.5, 0, 0.5], ["Bi", "3b", 0, 0, 0.5], ["Te", "6c", 0, 0, 0.2386], ["Te", "18h", 0.1644, 0.8356, 0.0941]], "relaxed_in": "r²SCAN+rVV10", "before_relaxation": {"source": "a calculated one from the Alexandria database", "space_group": "R-3m", "cell": {"a": 8.984, "c": 24.402}, "sites": [["Tl", "3a", 0, 0, 0], ["Tl", "9e", 0.5, 0, 0], ["Y", "9d", 0.5, 0, 0.5], ["Bi", "3b", 0, 0, 0.5], ["Te", "6c", 0, 0, 0.2378], ["Te", "18h", 0.1641, 0.8359, 0.0949]]}}, "values": {"formation_energy_eV_per_atom": -1.014, "energy_above_hull_meV_per_atom": 5, "cohesive_energy_eV_per_atom": 3.83, "band_gap_eV": 0.53, "density_g_per_cm3": 6.98, "volume_Å3_per_atom": 34.38, "magnetic_order": "none", "formation_energy_with_spin_orbit_eV_per_atom": -0.961, "band_gap_with_spin_orbit_eV": 0.0, "states_at_fermi_level_with_spin_orbit_per_eV_per_atom": 0.02, "dimensions_of_bonding": 3, "is_polar": false, "nearest_neighbours_Å": {"Y–Te": 3.09, "Bi–Te": 3.14, "Tl–Te": 3.4}, "neighbours": {"Tl1": "6 Te at 3.40 Å [TlTe₆ octahedron, angles 80 to 100°]", "Tl2": "6 Te at 3.44 Å [TlTe₆ octahedron, angles 81 to 99°]", "Y": "6 Te (4 at 3.09 and 2 at 3.10 Å) [YTe₆ octahedron]", "Bi": "6 Te at 3.14 Å [BiTe₆ octahedron]", "Te1": "3 Y at 3.10 Å and 3 Tl at 3.44 Å", "Te2": "2 Y at 3.09 Å, 1 Bi at 3.14 Å and 3 Tl (1 at 3.40 and 2 at 3.44 Å)"}, "lowest_mixture_of_other_formulas": [{"formula": "TlYTe2", "space_group": "R-3m", "share_of_atoms": 0.75, "formation_energy_eV_per_atom": -1.244, "structure_is_from": "the Materials Project"}, {"formula": "TlBiTe2", "space_group": "R-3m", "share_of_atoms": 0.25, "formation_energy_eV_per_atom": -0.345, "structure_is_from": "the Materials Project"}], "energy_above_that_mixture_meV_per_atom": 5}, "notes_on_the_results": {"notes": ["Through its 6 Te, Tl1 shares edges with 6 Tl and 6 Y, and corners with 6 Bi. Through its 6 Te, Tl2 shares edges with 6 Tl, 4 Y and 2 Bi, and corners with 6 Y. Through its 6 Te, Y shares edges with 6 Tl, 4 Y and 2 Bi, and corners with 6 Tl. Through its 6 Te, Bi shares edges with 6 Tl and 6 Y, and corners with 6 Tl.", "The formation energy is relative to hcp Tl, hcp Y (ferromagnetic in r²SCAN+rVV10, unlike the real metal; the moments lower that metal by about 40 meV per Y atom), rhombohedral Bi and trigonal Te.", "No moments survive from a start with parallel spins.", "Whether the band gap is direct is left open, since the calculated cell is nearly 4 copies of a smaller one, whose bands it folds together.", "With spin–orbit coupling it has no gap, as the valence and conduction bands overlap by at least 0.41 eV."], "on_the_method": {"known_error": "On compounds with a large volume per atom in our tests, it missed measured formation enthalpies by 0.06 eV per atom and volumes by 1.7% on average. Its competing phases and elements may have used any of our builds. Put on one zero, their energies agreed within 0.13 meV per atom in nine of ten, but about one magnetic run in fifty ended in another state."}}, "run_times": {"relaxation_and_ground_state": ["The learned potential PET-MAD, first guess at the structure, which DFT may not use (16 atoms): 10 s on 4 vCPUs (Intel Xeon).", "r²SCAN+rVV10 single point, 2 runs (16 atoms): 10 s (25 k-points) and 18 s (16 k-points, spin-polarised) on 4 vCPUs (Intel Xeon).", "r²SCAN+rVV10 relaxation (16 atoms, 16 k-points, 5 steps): 19 s on 4 vCPUs (Intel Xeon).", "r²SCAN+rVV10 relaxation (16 atoms, 108 k-points, 4 steps): 10 s on 16 vCPUs (Intel Xeon).", "r²SCAN+rVV10 single point with band energies, 2 runs (16 atoms, 50 k-points): 10 s (bands at 33 k-points) and 15 s (bands at 12 k-points) on 16 vCPUs (Intel Xeon).", "r²SCAN+rVV10+SOC single point with band energies (16 atoms, 25 k-points, bands at 9 k-points): 20 s on 16 vCPUs (Intel Xeon).", "r²SCAN+rVV10+SOC single point with density of states (16 atoms, 50 k-points, 400-point k-mesh for the density of states): 34 s on 16 vCPUs (Intel Xeon).", "Together these used 28 vCPU-minutes."]}}